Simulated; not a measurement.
{"formula": "TlAg2AsCl6", "space_group": "R3", "property": "spin–orbit splittings at the band edges", "method": {"name": "r²SCAN with spin–orbit coupling", "program": "dft", "known_error": "In our tests on 11 semiconductors with no atom heavier than tellurium, r²SCAN's split-off energies were typically 5% under the measured ones (in Carrier and Wei, arXiv:cond-mat/0403409), while its gaps are usually too narrow, and its spin splittings have had only one test against measurement (Sakano et al., arXiv:1205.3005)."}, "notes": ["The bands, and so the gap, were made self-consistent with spin–orbit coupling, with no atom moved.", "Coordinates of k are in the reciprocal axes of the conventional cell.", "The remaining notes are on the crystal's structure and ground state.", "r²SCAN+rVV10 puts Cu's and Ag's filled d levels too high, so such a compound's gap is typically 1 to 2 eV too narrow, and can close."], "values": {"r²SCAN_gap_without_the_coupling_eV": 2.72, "r²SCAN_gap_with_the_coupling_eV": 2.6, "valence_top_at": "near k = (0, 0.46, 0.79)", "conduction_bottom_at": "near k = (0.04, 0.04, 0)", "valence_spin_splitting_meV": 18, "valence_spin_splitting_coefficient_α_eV_Å": 0.19, "conduction_spin_splitting_meV": 76, "conduction_spin_splitting_coefficient_α_eV_Å": 0.51}, "structure": {"cell": {"a": 6.896, "c": 18.81}, "sites": [["Tl", "3a", 0, 0, 0], ["Ag", "3a", 0, 0, 0.1803], ["Ag", "3a", 0, 0, 0.7216], ["As", "3a", 0, 0, 0.528], ["Cl", "9b", 0.0059, 0.3159, 0.449], ["Cl", "9b", 0.0956, 0.7401, 0.2717]], "relaxed_in": "r²SCAN+rVV10", "starting_structure": "a calculated one from the Alexandria database"}, "ground_state": {"method": "r²SCAN+rVV10", "program": "dft", "energy_above_hull_meV_per_atom": 69, "magnetic_order": "none"}, "notes_on_the_results": {"notes": ["Without the coupling, the conduction edge at Γ has three levels within 274 meV. With it, the second pair of levels there lies 222 meV higher than the first, and the third 473 meV higher. The closest fit to one threefold level has a split-off energy of 279 meV. That doesn't count as a value, since the fit misses one of the levels by 77 meV.", "Without the coupling, the valence edge isn't a threefold level that lies clear of the other bands, so it gets no split-off energy.", "Spins at the valence edge: the band's two branches lie 18 meV apart. The edge lies 0.082 Å⁻¹ from the zone-boundary point k = (0, 0.5, 1), where time reversal makes them meet, and 2.5 meV higher than the band there. Near that point they part by 2αk, with a linear coefficient α of 0.19 eV Å roughly along [3 1 −2], 0.08 roughly along [2 3 0], and next to nothing at right angles to both. The edge's offset is partly in a direction with less splitting, and parts the levels only as 0.048 Å⁻¹ would at the largest α. The spins mix Rashba's pattern with Dresselhaus's. Their component along any one axis makes up at most 86% of their squared length, with each direction of k weighted by its splitting squared. The points that are equivalent to it, or nearly, have other axes, and over them all the share is 48%. Rashba's pattern makes up 37% of the spins' squared length, with the same weights.", "Spins at the conduction edge: the band's two branches lie 76 meV apart. The edge lies 0.076 Å⁻¹ from Γ, where time reversal makes them meet, and 15 meV lower than the band there. Near Γ they part by 2αk, with a linear coefficient α of 0.51 eV Å across [0 0 1] and 0.26 along it. The spins mix Rashba's pattern with a radial one. Their component along any one axis makes up at most 48% of their squared length, with each direction of k weighted by its splitting squared. But the spin–orbit field that splits the branches keeps less to one axis than the spins do, since they follow it more fully along some axes than along others. The field's share, which is the largest α² over the sum of α² along α's three principal axes, is 44%, and counts as the overall share. Rashba's pattern makes up 55% of the spins' squared length, with the same weights.", "The remaining notes are on the crystal's structure and ground state.", "The crystal's relaxation began in space group P1 with 10 atoms in the primitive cell, and ended within 0.03 Å of the higher symmetry of space group R3."]}, "run_times": {"this_property": ["r²SCAN single point (10 atoms, 48 k-points): 18 s on 4 vCPUs (Intel Xeon).", "r²SCAN single point (10 atoms, 168 k-points): 12 s on 16 vCPUs (Intel Xeon).", "r²SCAN single point with band energies (10 atoms, 48 k-points, bands at 113 k-points): 19 s on 16 vCPUs (Intel Xeon).", "r²SCAN single point with band energies (10 atoms, 48 k-points, bands at 28 k-points): 27 s on 4 vCPUs (Intel Xeon).", "r²SCAN+SOC single point with band energies (10 atoms, 48 k-points, with a search for the band edges over many further k-points): 62 s on 16 vCPUs (Intel Xeon).", "Together these used 28 vCPU-minutes."]}}